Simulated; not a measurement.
{"formula": "Ca2IrSn8", "space_group": "P4/mmm", "property": "orbital make-up of the electronic states", "method": {"name": "r²SCAN, with Löwdin's projections of the states", "program": "our DFT code", "known_error": "In our tests on 61 crystals, our DFT code and VASP agreed within 0.05 eV on a centre and 1 point on a share nine times in ten, but another choice of orbitals often changes a share by 10 to 60% of itself, and typically moves a centre by 0.1 eV, or by 0.3 for an early metal's d and 0.7 for a metal's p."}, "notes": ["Our DFT code projects the states on free atoms' orbitals, made orthogonal by Löwdin's method, and our own script averages over energy, so counts and shares are approximate.", "A shell's centre is the mean energy of the middle 80% of its filled states, over all its element's atoms, and its marks are the means around their 10% and 90% points. Its count includes its share of the bonds, so a formally empty shell has one too.", "Energies are from the Fermi level, and states are counted down to −12 eV, or −17 for Sn 5s and Sn 5p. A shell may have gaps between its marks, so its centre is a mean and needn't be a level. Weight in a distant band can pull a mark far out, and the centre too.", "Densities of states are of both spins, and are converged to about 5%, except beside narrow peaks and in dips. Those at the Fermi level are averaged over about 0.1 eV, so beside a steep edge they take in its tail.", "The rest of the states lies in shells that aren't named, such as most elements' outer s, or in no orbital, as between the atoms. Most metals' empty p shells aren't projected on, so their neighbours' counts and shares take in part of that weight.", "The empty d shell of Ca is projected on for the shares, and not for the counts.", "The d shell of Ca is wide enough to take in part of the neighbours' states, so its weight at the Fermi level can be too high.", "These states are calculated without spin–orbit coupling, which would split Ir 5d and Sn 5p.", "The remaining notes are on the crystal's structure and ground state.", "r²SCAN puts grey tin, the reference for Sn, about 0.1 eV per atom too far below white tin, the metal (against the real difference in Mehl et al., arXiv:2010.07168). So a metal's formation energy can be about 0.1 eV too high for each Sn atom, as our fit to measured intermetallics also finds, with a wide scatter. That changes its energy above the hull only where elemental Sn is a competing phase."], "structure": {"cell": {"a": 4.692, "c": 12.58}, "sites": [["Ca", "2g", 0, 0, 0.3069], ["Ir", "1a", 0, 0, 0], ["Sn", "2e", 0, 0.5, 0.5], ["Sn", "2h", 0.5, 0.5, 0.3044], ["Sn", "4i", 0, 0.5, 0.1209]], "relaxed_in": "r²SCAN", "starting_structure": "a calculated one from the Alexandria database"}, "values": {"filled_shells": {"Ir 5d": {"electrons_per_atom": 8.2, "centre_eV": -3.12, "lower_mark_eV": -5.3, "upper_mark_eV": -1.3}, "Sn 5s": {"electrons_per_atom": 1.6, "centre_eV": -7.1, "lower_mark_eV": -10.0, "upper_mark_eV": -2.0}, "Sn 5p": {"electrons_per_atom": 2.7, "centre_eV": -3.25, "lower_mark_eV": -7.9, "upper_mark_eV": -0.7}}, "states_at_the_fermi_level_per_eV_per_atom": 0.25, "mean_states_per_eV_per_atom_in_ranges_from_the_fermi_level": {"−1.5 to 0 eV": 0.45, "−0.3 to 0 eV": 0.35, "0 to 0.3 eV": 0.31, "0 to 1.5 eV": 0.42}, "shares_at_the_fermi_level_percent": {"Sn 5p": 60, "Sn 5s": 15, "Ca 3d": 12, "Ir 5d": 8, "the rest": 5}, "states_at_the_fermi_level_per_eV_per_atom_of_its_element": {"Ca 3d": 0.17, "Ir 5d": 0.22, "Sn 5s": 0.05, "Sn 5p": 0.2}}, "ground_state": {"method": "r²SCAN", "program": "our DFT code", "energy_above_hull_meV_per_atom": 85, "magnetic_order": "none"}, "notes_on_the_results": {"notes": ["Within 1.5 eV of the Fermi level the density of states, per eV and atom and averaged over about 0.1 eV, is highest (0.60) at +0.90 eV. Within 1.5 eV of the Fermi level it is lowest (0.25) at the Fermi level."]}, "run_times": {"this_property": ["Our DFT code, r²SCAN single point with density of states, 2 runs (11 atoms, 192 k-points, 1,176-point k-mesh for the density of states): 19 to 28 s each on 16 vCPUs.", "Of these, the runs added for the analysis of the shells (methods run: r²SCAN) used 7.5 vCPU-minutes.", "Of these, the runs added for the analysis of the Fermi level (methods run: r²SCAN) used 5.1 vCPU-minutes.", "A calculation may also rest on runs that weren't added for it."]}}